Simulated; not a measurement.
{"formula": "La3MnBi5", "space_group": "P6_3/mcm", "property": "relaxed structure and formation energy", "method": {"name": "r²SCAN+rVV10", "program": "our DFT code", "known_error": "On compounds with a large volume per atom in our tests, it missed measured formation enthalpies by 0.06 eV per atom and volumes by 1.7% on average."}, "notes": ["A learned potential took the relaxation's first steps, and DFT finished it. No distortion of lower symmetry was looked for, except any that an order of spins or orbitals brings, so the crystal may be unstable against one.", "The hull is built from a list of measured and predicted phases of these elements, in the same method. Most of those were relaxed by a learned potential and then loosely by DFT, which in a few left the potential's cell as it was.", "In our tests the cohesive energies of 22 transition metals missed by 0.4 eV per atom on average, and a compound carries its elements' errors in proportion.", "Without spin–orbit coupling, which lowers free atoms of Tl, Pb, Bi and Po, the cohesive energy is too high.", "The states at the Fermi level are averaged over about 0.1 eV.", "A label such as Bi1 counts that element's sites, in the structure's order.", "Our list of phases has no other structure of this formula, so none was compared.", "r²SCAN+rVV10 can give a metal moments that are too large, or that the real one lacks, and can choose the wrong order."], "values": {"formation_energy_eV_per_atom": -0.848, "energy_above_hull_meV_per_atom": 39, "cohesive_energy_eV_per_atom": 4.06, "band_gap_eV": 0.0, "states_at_fermi_level_per_eV_per_atom": 0.39, "unenhanced_sommerfeld_coefficient_mJ_per_K2_per_mol_of_atoms": 0.91, "density_g_per_cm3": 9.41, "volume_Å3_per_atom": 29.74, "magnetic_order": "ferromagnetic", "kind_of_order_is_decided_in_this_method": true, "net_moment_μB_per_formula_unit": 3.83, "formation_energy_with_spin_orbit_eV_per_atom": -0.869, "band_gap_with_spin_orbit_eV": 0.0, "states_at_fermi_level_with_spin_orbit_per_eV_per_atom": 0.43, "dimensions_of_bonding": 3, "is_polar": false, "nearest_neighbours_Å": {"Mn–Bi": 2.96, "Bi–Bi": 3.25, "La–Bi": 3.25}, "neighbours": {"La": "9 Bi at 3.25 to 3.59 Å, 2 La at 4.02 Å and 2 Mn at 4.03 Å", "Mn": "6 Bi at 2.96 Å and 2 Mn at 3.25 Å", "Bi1": "2 Bi at 3.25 Å and 6 La at 3.46 Å", "Bi2": "2 Mn at 2.96 Å (67° apart) and 5 La (2 at 3.25, 2 at 3.48 and 1 at 3.59 Å)"}, "lowest_mixture_of_other_formulas": [{"formula": "LaBi", "space_group": "Fm-3m", "share_of_atoms": 0.444, "formation_energy_eV_per_atom": -1.305, "structure_is_from": "the Materials Project"}, {"formula": "LaBi2", "space_group": "C2/m", "share_of_atoms": 0.333, "formation_energy_eV_per_atom": -0.887, "structure_is_from": "our own calculations"}, {"formula": "MnBi", "space_group": "P6_3/mmc", "share_of_atoms": 0.222, "formation_energy_eV_per_atom": -0.05, "structure_is_from": "the Materials Project"}], "energy_above_that_mixture_meV_per_atom": 39}, "measured": ["Measured at 193 K: a = 9.714 Å and c = 6.488 Å (Zelinska and Mar, Inorganic Chemistry, 2007; COD 4304072). The relaxed volume is 1.0% larger. In the measured cell, the relaxed fractional coordinates put every atom within 0.05 Å of its measured place.", "The measured magnetic order is antiferromagnetic, by magnetisation and heat capacity, on a single crystal (Zhang et al., Physical Review Materials, 2024).", "A real order can be non-collinear, or repeat over a longer distance than any of the few arrangements that are calculated.", "Measured: volume 29.46 Å³/atom (193 K, diffraction)."], "structure": {"cell": {"a": 9.745, "c": 6.51}, "sites": [["La", "6g", 0.3785, 0, 0.25], ["Mn", "2b", 0, 0, 0], ["Bi", "4d", "1/3", "2/3", 0], ["Bi", "6g", 0.7468, 0, 0.25]], "relaxed_in": "r²SCAN+rVV10", "before_relaxation": {"source": "a measured one from the Crystallography Open Database", "space_group": "P6_3/mcm", "cell": {"a": 9.714, "c": 6.488}, "sites": [["La", "6g", 0.3807, 0, 0.25], ["Mn", "2b", 0, 0, 0], ["Bi", "4d", "1/3", "2/3", 0], ["Bi", "6g", 0.7423, 0, 0.25]]}}, "notes_on_the_results": {"notes": ["The values with spin–orbit coupling rest on a further run, with no atom moved and the spins started along c. All the others leave it out. In our tests on six compounds, our DFT code and VASP differed by 0.01 eV per atom on average in the coupling's effect on the formation energy. The coupling's change in the states at the Fermi level is only rough, above all near a band's edge, since its tetrahedra aren't corrected for the bands' curvature.", "The formation energy is relative to double hcp La, antiferromagnetic δ-Mn (lower in r²SCAN+rVV10 than its usual form) and rhombohedral Bi.", "The relaxed crystal is itself among the listed phases, one from the Materials Project, and the Materials Project or the COD lists a sample in its space group."]}, "run_times": {"relaxation_and_ground_state": ["Our DFT code, r²SCAN+rVV10 single point (18 atoms, 36 k-points, spin-polarised): 96 s on 4 vCPUs (AMD EPYC).", "Our DFT code, r²SCAN+rVV10 single point, 10 runs (spin-polarised): from 17 s (18 atoms, 96 k-points, light settings) to 5.7 min (72 atoms, 24 k-points, light settings) on 16 vCPUs, summing to 19 min.", "Our DFT code, r²SCAN+rVV10 single point (72 atoms, 96 k-points, spin-polarised): 11 min on 32 vCPUs (Intel Xeon).", "Our DFT code, r²SCAN+rVV10 relaxation, 4 runs (spin-polarised): from 97 s (18 atoms, 200 k-points, 4 steps) to 7.3 min (36 atoms, 108 k-points, 5 steps) on 16 vCPUs, summing to 17 min.", "Our DFT code, r²SCAN+rVV10 relaxation (72 atoms, 96 k-points, spin-polarised, 4 steps): 38 min on 32 vCPUs (Intel Xeon).", "Our DFT code, r²SCAN+rVV10 single point with band energies (18 atoms, 384 k-points, bands at 68 k-points, spin-polarised): 2.3 min on 16 vCPUs (Intel Xeon).", "Our DFT code, r²SCAN+rVV10 single point with density of states (18 atoms, 45 k-points, 360-point k-mesh for the density of states, spin-polarised): 40 s on 16 vCPUs (AMD EPYC).", "Our DFT code, r²SCAN+rVV10+SOC single point with density of states (18 atoms, 45 k-points, 360-point k-mesh for the density of states): 6.7 min on 16 vCPUs (AMD EPYC).", "Together these used 38 vCPU-hours."]}}